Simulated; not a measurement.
{"formula": "Ca2Au3ZnGe4", "space_group": "P-4m2", "property": "Mössbauer parameters", "of": {"nucleus": "197Au"}, "method": {"name": "r²SCAN", "program": "dft", "known_error": "Those of linear gold(I) were 11 to 38% too small, and those of square-planar gold(III) up to 1.9 mm/s off, most of all where the measured one is near zero."}, "notes": ["Spin–orbit coupling is left out, which can move the gradients at and beside Au. In our tests it moved some heavy elements' by next to nothing, and Bi's in Bi₂Se₃ by over half.", "The line was fitted to shifts from −1.47 to +2.45 mm/s, so one outside that range may be further off."], "structure": {"cell": {"a": 4.224, "c": 11.231}, "sites": [["Ca", "2g", 0, 0.5, 0.24], ["Au", "1a", 0, 0, 0], ["Au", "2g", 0, 0.5, 0.6432], ["Zn", "1b", 0.5, 0.5, 0], ["Ge", "1c", 0.5, 0.5, 0.5], ["Ge", "1d", 0, 0, 0.5], ["Ge", "2g", 0, 0.5, 0.8646]], "relaxed_in": "r²SCAN", "starting_structure": "a calculated one from the Alexandria database"}, "values": {"sites": {"Au1": {"isomer_shift_mm_per_s": null, "quadrupole_splitting_mm_per_s": -0.97, "Vzz_1e21_V_per_m2": -9.1, "asymmetry": 0, "Vzz_axis": "along c"}, "Au2": {"isomer_shift_mm_per_s": null, "quadrupole_splitting_mm_per_s": -1.81, "Vzz_1e21_V_per_m2": -17.1, "asymmetry": 0.03, "Vzz_axis": "along c (towards a neighbouring Ge)"}}}, "ground_state": {"method": "r²SCAN", "program": "dft", "energy_above_hull_meV_per_atom": 63, "magnetic_order": "none"}, "notes_on_the_results": {"notes": ["The parameters are for atoms at rest. Velocities are for the γ ray of 77.3 keV. The splitting has the sign of eQVzz, for the ground level's tabulated quadrupole moment Q of +547 mb (Stone, IAEA, INDC(NDS)-0833, 2021). A site's number counts its element's sites in the structure's order.", "At Au1 the isomer shift comes out as +2.36 mm/s.", "At Au2 the isomer shift comes out as +3.56 mm/s.", "By Löwdin's projections in the DFT code, Au1's d orbitals hold 9.62 electrons, and dxy + dx²−y² − (dxz + dyz)/2 − dz² is +0.04, with z along the axis of Vzz; Au2's d orbitals hold 9.56 electrons, and dxy + dx²−y² − (dxz + dyz)/2 − dz² is +0.03, with z along the axis of Vzz. These counts move charge from anions to cations, so they compare only between sites with like neighbours, and to about 0.03 electron. A positive imbalance makes Vzz more positive, but uneven p orbitals, which aren't counted, often outweigh it.", "The isomer shift is against a source in Pt, from the density at the nucleus by a straight line that is fitted to the measured shifts of 12 sites. It misses those by nearly a fifth of their range, so the shift isn't given as a value."]}, "run_times": {"this_property": ["r²SCAN single point with electric field gradients (10 atoms, 1,960 k-points): 3.9 min on 4 vCPUs (Intel Xeon).", "r²SCAN single point with electric field gradients on a coarser k-mesh as a check (10 atoms, 968 k-points): 49 s on 4 vCPUs (Intel Xeon).", "r²SCAN single point (10 atoms, 432 k-points): 42 s on 4 vCPUs (AMD EPYC).", "Together these used 21 vCPU-minutes."]}}